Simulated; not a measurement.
{"formula": "Ba4AlSb4", "space_group": "P4_2/nmc", "property": "Bader charges", "method": {"name": "r²SCAN+rVV10, with Bader's analysis of the density", "program": "our DFT code", "known_error": "In our tests on over 100 crystals, our DFT code's and VASP's mean charges of an element differed by 0.01 e in the median, and by about 0.3 e at most, in perchlorates, where our DFT code's match a calculation with all the electrons."}, "notes": ["A Bader charge is not an oxidation state: in a salt it's usually smaller, and in an alloy it also counts how the atoms share the space.", "Our own script averages the atoms' charges, and gives any maximum of the density on a bond between two like atoms of a non-metal or metalloid to those atoms.", "Electrons between the atoms, as in an electride, count as an atom's unless the density has a maximum there.", "The values leave out spin–orbit coupling."], "structure": {"origin_choice": 2, "cell": {"a": 9.954, "c": 7.19}, "sites": [["Ba", "8g", 0.25, 0.0158, 0.5552], ["Al", "2a", 0.75, 0.25, 0.75], ["Sb", "8g", 0.25, 0.52, 0.0474]], "relaxed_in": "r²SCAN+rVV10", "starting_structure": "a calculated one from the Alexandria database"}, "values": {"mean_charges_e": {"Ba": 1.31, "Al": 1.52, "Sb": -1.69}, "mean_basin_volumes_Å3": {"Ba": 31.1, "Al": 10.5, "Sb": 55.4}}, "ground_state": {"method": "r²SCAN+rVV10", "program": "our DFT code", "energy_above_hull_meV_per_atom": 53, "magnetic_order": "none"}, "run_times": {"this_property": ["Our DFT code, r²SCAN+rVV10 single point with Bader charges (18 atoms, 175 k-points): 47 s on 16 vCPUs (Intel Xeon)."]}}